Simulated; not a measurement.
{"title": "As in place of N, by its depth in InN(10-10)", "sort": "surface segregation", "process": "epitaxy on InN from the vapour, or its doping, pretreatment or contamination", "equation": "As (deep) + N (shallow) → As (shallow) + N (deep)", "surface": "InN(10-10): the unreconstructed m-plane. It is clean.", "series": [{"series": "surface segregation, as the dopant changes (its sublattice: anion sites; crystal: InN; face: (10-10); cover: none)", "what_changes": "the dopant", "here": "As"}, {"series": "surface segregation, as the crystal changes (dopant: As; its sublattice: anion sites; face: (10-10); cover: none)", "what_changes": "the crystal", "here": "InN"}, {"series": "surface segregation, as the face changes (dopant: As; its sublattice: anion sites; crystal: InN; cover: none)", "what_changes": "the face", "here": "(10-10)"}], "method": {"slab": "The slab has 10 atomic layers, and was built at the bulk's r²SCAN+rVV10 lattice constants. Its lowest two layers are held, as is the underside's ending of H. The top's reconstruction and cover were chosen, and weren't tested against others. The dopant was relaxed from the lattice's sites. No other form, such as an interstitial, was searched for. For this record DFT relaxed all but the 48 held atoms of the slab's 176 (In₈₀AsN₇₉H₁₆), in a periodic cell of 14.15 by 11.41 Å at 90° (1.61 nm²) that is 27.5 Å high.", "dft": "Plane-wave PAW DFT in our DFT code, with a cutoff of 510 eV (around which the plane waves fade out), a 2×2 mesh of k-points shifted from Γ by 0.5 and 0.5 of a step, Gaussian smearing of 0.02 eV and a dipole correction. Structures were converged on r²SCAN+rVV10's own forces, to 0.03 eV/Å unless a doubt says otherwise, by our optimiser, in which a learned potential only chooses the next point. Each energy is then a single point with a search for lower electronic states, magnetic ones included. The values in HSE06-D3(BJ), rev-vdW-DF2 and RPBE are such single points on r²SCAN+rVV10's structures, and not those methods' own minima or saddles. RPBE has no dispersion term, so can put a state that dispersion binds, as it does a large adsorbed molecule, far too high.", "search": "Each slab was relaxed by DFT from the built lattice, with no search for rebuilt forms, so a lower form may exist."}, "known_errors": ["This sort of step missed our check against measurements. Against 6 measured segregation enthalpies on Si(001) and Ge(001), r²SCAN+rVV10 was off by 0.29 eV on average (53% of their mean size), and too low in 4. On the same structures the error was 0.30 eV (53%) in HSE06-D3(BJ), 0.26 eV (47%) in rev-vdW-DF2, 0.28 eV (51%) in RPBE. Of 9 differences over 0.3 eV between those cases, r²SCAN+rVV10 had the right sign in 8, and was off by 0.39 eV (72%) on average. The references are all one laboratory's, from growth that may not have reached equilibrium, and no compound was checked.", "On our structures, mostly of non-metals, VASP's single points repeated 133 of r²SCAN+rVV10's barriers to 0.008 eV on average (1% of their mean size), and 159 reaction energies to 0.012 eV (1%). A finer k-mesh moved such values by under 0.01 eV on average (under 1%), and by 0.17 eV at most.", "Segregation energies can depend more on the k-mesh than that average, where the dopant gives a carrier. A dopant can also give its carrier to the surface's own states, and its energy then needn't have levelled off by the deep reference's layer.", "Energies are electronic ones, extrapolated to no smearing, with no zero-point, thermal or entropy terms and no spin–orbit coupling. They hold for this slab and coverage, and the slab's size wasn't varied for this case."], "values": [{"quantity": "segregation energy to the top atomic layer", "definition": "The neutral slab's energy with the As atom there, less that with it in the sixth atomic layer, so it's negative where the shallower site is favoured. There is one As atom to 161 Å² of the face, so neither state is the dilute bulk's.", "eV": {"r²SCAN+rVV10": -2.16, "HSE06-D3(BJ)": -2.05, "rev-vdW-DF2": -2.16, "RPBE": -2.23}, "agreement": "The slab's 3 methods with dispersion agree on the sign, and span 0.11 eV, or 5% of r²SCAN+rVV10's value. RPBE, without dispersion, has the same sign as r²SCAN+rVV10."}, {"quantity": "segregation energy to the second atomic layer", "definition": "As for the value before, at this site.", "eV": {"r²SCAN+rVV10": -0.52, "HSE06-D3(BJ)": -0.4, "rev-vdW-DF2": -0.5, "RPBE": -0.5}, "agreement": "The slab's 3 methods with dispersion agree on the sign, and span 0.12 eV, or 23% of r²SCAN+rVV10's value. RPBE, without dispersion, has the same sign as r²SCAN+rVV10."}, {"quantity": "segregation energy to the third atomic layer", "definition": "As for the value before, at this site.", "eV": {"r²SCAN+rVV10": -0.31, "HSE06-D3(BJ)": -0.31, "rev-vdW-DF2": -0.36, "RPBE": -0.45}, "agreement": "The slab's 3 methods with dispersion agree on the sign, and span 0.05 eV, or 16% of r²SCAN+rVV10's value. RPBE, without dispersion, has the same sign as r²SCAN+rVV10."}, {"quantity": "segregation energy to the fourth atomic layer", "definition": "As for the value before, at this site.", "eV": {"r²SCAN+rVV10": -0.05, "HSE06-D3(BJ)": -0.03, "rev-vdW-DF2": -0.06, "RPBE": -0.05}, "agreement": "The slab's 3 methods with dispersion agree on the sign, and span 0.03 eV. RPBE, without dispersion, has the same sign as r²SCAN+rVV10."}], "states": {"about": "All of these are r²SCAN+rVV10's, unless a key names another method. An atom's number is its place in the cell, and a bonded neighbour is any atom within about 1.3 times the sum of the covalent radii, which at a saddle can be a mere contact. A slab's gap and edges are those of the whole thin slab at its k-points, surface states and underside included, so they aren't the material's own. Those points omit Γ, so they can overstate even the slab's gap, and serve only to compare states. The dipole is the whole cell's, and is positive where its positive end is on top.", "each": [{"state": "As in the top atomic layer", "formula": "In₈₀AsN₇₉H₁₆", "forms_relaxed_by_dft": 1, "bonded_neighbours_Å": {"As6": "In2 2.53, In26 2.63, In27 2.63"}, "bader_charges_e": {"As6": -0.72}, "gap_eV": {"r²SCAN+rVV10": 0.9, "HSE06-D3(BJ)": 1.4}, "band_edges_from_the_vacuum_eV": {"r²SCAN+rVV10": {"highest_filled": -5.28, "lowest_empty": -4.38}, "HSE06-D3(BJ)": {"highest_filled": -5.53, "lowest_empty": -4.12}}, "dipole_e_Å": 0.43, "positions_Å": "In2 5.31 2.86 20.84; As6 5.31 5.17 21.88; In26 3.50 5.68 20.04; In27 7.11 5.68 20.04"}, {"state": "As in the second atomic layer", "formula": "In₈₀AsN₇₉H₁₆", "forms_relaxed_by_dft": 1, "bonded_neighbours_Å": {"As22": "In1 2.50, In2 2.50, In18 2.55, In34 2.67"}, "bader_charges_e": {"As22": -0.87}, "gap_eV": {"r²SCAN+rVV10": 1.05, "HSE06-D3(BJ)": 1.64}, "band_edges_from_the_vacuum_eV": {"r²SCAN+rVV10": {"highest_filled": -5.28, "lowest_empty": -4.23}, "HSE06-D3(BJ)": {"highest_filled": -5.6, "lowest_empty": -3.96}}, "dipole_e_Å": 0.57, "positions_Å": "In1 1.47 3.30 21.00; In2 5.61 3.30 21.00; In18 3.54 -0.50 20.13; As22 3.54 2.04 20.40; In34 3.54 2.85 17.86"}, {"state": "As in the third atomic layer", "formula": "In₈₀AsN₇₉H₁₆", "forms_relaxed_by_dft": 1, "bonded_neighbours_Å": {"As38": "In58 2.50, In57 2.50, In34 2.53, In26 2.62"}, "bader_charges_e": {"As38": -1.02}, "gap_eV": {"r²SCAN+rVV10": 0.91, "HSE06-D3(BJ)": 1.42}, "band_edges_from_the_vacuum_eV": {"r²SCAN+rVV10": {"highest_filled": -5.26, "lowest_empty": -4.35}, "HSE06-D3(BJ)": {"highest_filled": -5.51, "lowest_empty": -4.09}}, "dipole_e_Å": 0.46, "positions_Å": "In26 3.54 5.78 20.69; In34 3.54 2.57 17.84; As38 3.54 5.07 18.17; In57 1.57 5.75 16.77; In58 5.50 5.75 16.77"}, {"state": "As in the fourth atomic layer", "formula": "In₈₀AsN₇₉H₁₆", "forms_relaxed_by_dft": 1, "bonded_neighbours_Å": {"As54": "In34 2.49, In35 2.49, In66 2.51, In50 2.51"}, "bader_charges_e": {"As54": -1.0}, "gap_eV": {"r²SCAN+rVV10": 1.11, "HSE06-D3(BJ)": 1.66}, "band_edges_from_the_vacuum_eV": {"r²SCAN+rVV10": {"highest_filled": -5.36, "lowest_empty": -4.25}, "HSE06-D3(BJ)": {"highest_filled": -5.64, "lowest_empty": -3.98}}, "dipole_e_Å": 0.55, "positions_Å": "In34 3.27 2.98 18.03; In35 7.34 2.98 18.03; In50 5.31 -0.43 16.92; As54 5.31 2.09 16.91; In66 5.31 2.94 14.55"}, {"state": "As in the sixth atomic layer", "formula": "In₈₀AsN₇₉H₁₆", "forms_relaxed_by_dft": 1, "bonded_neighbours_Å": {"As86": "In98 2.49, In65 2.49, In66 2.49, In82 2.51"}, "bader_charges_e": {"As86": -1.01}, "gap_eV": {"r²SCAN+rVV10": 1.12, "HSE06-D3(BJ)": 1.68}, "band_edges_from_the_vacuum_eV": {"r²SCAN+rVV10": {"highest_filled": -5.4, "lowest_empty": -4.28}, "HSE06-D3(BJ)": {"highest_filled": -5.68, "lowest_empty": -4.01}}, "dipole_e_Å": 0.54, "positions_Å": "In65 1.50 2.95 15.00; In66 5.57 2.95 15.00; In82 3.54 -0.42 13.83; As86 3.54 2.09 13.86; In98 3.54 2.94 11.52"}]}, "run_times": ["r²SCAN+rVV10 relaxation in our DFT code, with the learned potential PET-MAD choosing the steps, 5 runs (176 atoms): 306 to 963 s each on 16 vCPUs (AMD EPYC, Intel Xeon).", "r²SCAN+rVV10 single point in our DFT code, with a search for lower electronic states, 5 runs (176 atoms): 405 to 607 s each on 16 vCPUs (AMD EPYC, Intel Xeon).", "rev-vdW-DF2 single point in our DFT code, with a search for lower electronic states, 5 runs (176 atoms): 368 to 881 s each on 16 vCPUs (AMD EPYC, Intel Xeon).", "RPBE single point in our DFT code, with a search for lower electronic states, 5 runs (176 atoms): 276 to 877 s each on 16 vCPUs (AMD EPYC, Intel Xeon).", "HSE06-D3(BJ) single point in our DFT code, with a search for lower electronic states, 5 runs (176 atoms): 41 to 46 s each on one H100."]}